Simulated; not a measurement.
{"film": "amorphous In–Ga–Zn oxide (In:Ga:Zn = 10:1:1)", "defect": "an oxygen vacancy", "method": "Plane-wave PAW DFT in VASP 6.6.1, with the potentials In_d, Ga_d_GW, Zn, O and H, at 450 eV, in a periodic amorphous cell of about 72 metal atoms, made self-consistent at the one k-point (¼, ¼, ¼). Each run begins with a rough one in PBEsol, which in a charged cell gives a BRMIX warning, as it starts from neutral atoms. Every run is a single point at a structure that r²SCAN relaxed in our DFT code, in a cell that a learned potential had quenched. A defect's structure is a minimum from a search about one site. It needn't be the lowest there, nor its charge the stable one. The cell has one defect for about 100 O, and a uniform background cancels any charge. Its O are matched to the perfect film's by the least movement, which also names any vacant site, and a distance from the defect is from the nearest of that site and its H. The O K edge is the absorption of X-rays by one O's 1s electron, in the dipole approximation, as the mean of three polarisations. The cell is made self-consistent, without spin, with a whole 1s electron or half of one taken from that O and from the cell, in the meta-GGA r²SCAN or LAK. With that density held, the empty levels are found at four special k-points. A line's energy is its level, plus the cost in total energy of the whole hole in the same functional, plus one constant for each method, which puts crystalline ZnO's highest peak at 537.6 eV, the median of seven published spectra, which span 1.1 eV. Lines are Gaussians, 1 eV wide at half height, and there are no vibrations or excitations of a second electron. Everything is for 528 to 548 eV. The edge is where the cross-section first reaches 0.25 Mb, the mean energy is weighted by it, and a peak is a maximum that stands out by 3% of the highest. An initial-state shift is the depth of r²SCAN's 1s level with no hole, less the mean in the perfect cell. For that, the levels of the half of the atoms that lie furthest from the defect are aligned with the perfect cell's. The O is the hydroxyl's, or at a vacancy the one within 4 Å whose level the vacancy changes most, up or down. It's compared with the O at the same site of the perfect film. A film's spectrum would be the mean over all its O. In, Ga and Zn count as bonded to O within 2.65, 2.35 and 2.5 Å, and to H within 2.45, 2.2 and 2.25, and H to O within 1.3.", "film's_making": "The film is modelled by 7 cubic, periodic and stoichiometric cells of 177 atoms, with no surface and no hydrogen of their own. A learned potential cooled each from a melt, at 30 K/ps from 1,900 to 700 K, at no pressure. Most compositions were cooled more slowly, but those like this one then tend to crystallise. 1 more of this film's cells was dropped for beginning to crystallise. r²SCAN relaxed the cells to zero pressure, though a cube keeps a shear stress of about 1 GPa, and aged them: it put a vacancy (neutral, and +2) or a proton at each O, or a hydride beside each metal atom, relaxed, undid that and relaxed again, and kept any form that was over 0.04 eV lower with no O–O or metal–metal bond. A wider search can still find lower ones. A sputtered or ALD film isn't made so, and its structure may differ.", "known_errors": "At three sites in r²SCAN with a whole hole, a 3×3×3 mesh in place of the four k-points changed the cross-section by 1% on average, and moved the edge and peaks by at most 0.1 eV, though a faint peak can come or go. No larger cell was tried, and no second code has repeated a spectrum.", "lab_check": "Six measured peaks of crystalline β-Ga₂O₃, In₂O₃ and Mg(OH)₂ were compared with our nearest ones. On the scale that we had fixed beforehand, from the highest peaks of ZnO and MgO, r²SCAN's with a whole hole were 1.0 eV off on average, or 30% of the peaks' spacing, which misses our bar of 15%. That matched different peaks of MgO, so after seeing the spectra we set the scale here on ZnO alone. On it the miss is 0.5 eV (15%) with a whole hole in either functional, which is no fresh test. Half a hole does as well on the oxides, but gives no separate first peak in the hydroxide. The heights weren't checked, and we found no measured spectrum of a film like these or of a defect.", "series": "O K edges: oxygen vacancies in amorphous In–Ga–Zn oxide (In:Ga:Zn = 10:1:1)", "cell": {"name": "cell 3, site 87", "atoms_with_no_defect": "In60 Ga6 Zn6 O105", "side_Å": 13.24, "film's_density_g/cm³": 6.57}, "charge": "0", "metals_about_the_vacant_site_in_the_perfect_film": "In4", "atoms_within_4_Å_of_the_defect_or_described_below,_by_their_numbers_in_this_cell,_xyz_in_Å": "the vacant site: 0.00 0.00 0.00; In 15: 1.17 0.08 -1.29; In 46: 0.98 0.28 2.01; O 160: 0.15 2.12 1.40; In 24: -1.04 2.34 -0.43; In 33: -1.93 -1.29 -1.38; O 121: -0.31 -0.72 -2.65; O 174: -2.26 0.79 -1.57; O 103: 0.19 1.92 -2.25; O 87: 1.69 -2.20 -1.24; O 104: -2.84 -1.17 0.49; O 150: 2.22 -1.56 1.63; O 147: -0.37 -0.84 3.24; Ga 64: 1.66 -2.94 0.45; O 131: 2.91 1.19 1.43; O 138: -2.54 2.15 1.32; Zn 68: 1.80 3.06 0.71; Ga 62: -1.23 0.96 -3.30; O 99: 3.16 -0.14 -1.84; O 86: 0.02 -3.64 0.84; O 137: -1.33 -3.28 -1.79", "about_this_form": ["In r²SCAN this form's highest filled level lies over the conduction edge or within 0.3 eV of it, so in a larger cell the band may take its electrons."], "O": "atom 160", "is": "the most changed O within 4 Å", "neighbours_(and_how_many_O_each_metal_has)": "Zn at 2.02 Å (5 O), In at 2.12 Å (5 O), In at 2.19 Å (6 O), In at 2.23 Å (6 O)", "from_the_defect_Å": 2.54, "in_the_perfect_film": "Zn at 1.98 Å (5 O), In at 2.13 Å (6 O), In at 2.15 Å (6 O), In at 2.22 Å (7 O)", "moved_from_there_Å": 0.18, "initial-state_shift_in_r²SCAN_eV": 0.06, "of_which_the_change_from_the_perfect_film_eV": 0.45, "absorption_in_the_perfect_film": {"cross-section_in_Mb_at_every_0.5_eV_from_528_eV": {"r²SCAN, whole hole": "0.00 0.00 0.00 0.00 0.01 0.04 0.08 0.17 0.35 0.58 0.73 0.85 0.94 0.92 0.78 0.67 0.59 0.51 0.53 0.60 0.65 0.68 0.72 0.75 0.70 0.63 0.59 0.58 0.54 0.45 0.39 0.39 0.39 0.37 0.36 0.36 0.35 0.35 0.34 0.32 0.31", "r²SCAN, half a hole": "0.00 0.00 0.00 0.02 0.04 0.08 0.13 0.24 0.39 0.55 0.74 0.91 0.98 0.90 0.81 0.78 0.67 0.63 0.68 0.72 0.74 0.78 0.85 0.88 0.85 0.77 0.76 0.76 0.67 0.54 0.48 0.47 0.46 0.44 0.44 0.43 0.42 0.41 0.38 0.35 0.35", "LAK, whole hole": "0.00 0.00 0.00 0.00 0.01 0.04 0.09 0.18 0.35 0.56 0.70 0.85 0.96 0.91 0.76 0.65 0.56 0.49 0.52 0.58 0.62 0.64 0.68 0.71 0.66 0.60 0.56 0.56 0.54 0.46 0.39 0.38 0.38 0.37 0.35 0.35 0.35 0.35 0.33 0.31 0.31"}, "peaks_in_eV_(and_Mb)": {"r²SCAN, whole hole": "534.2 (0.95), 539.4 (0.75)", "r²SCAN, half a hole": "533.9 (0.99), 539.5 (0.88)", "LAK, whole hole": "534.1 (0.96), 539.4 (0.71)"}, "edge_eV": {"r²SCAN, whole hole": 531.75, "r²SCAN, half a hole": 531.53, "LAK, whole hole": 531.74}, "mean_energy_eV": {"r²SCAN, whole hole": 538.65, "r²SCAN, half a hole": 538.79, "LAK, whole hole": 538.65}}, "absorption_with_the_defect": {"cross-section_in_Mb_at_every_0.5_eV_from_528_eV": {"r²SCAN, whole hole": "0.00 0.00 0.00 0.01 0.05 0.09 0.16 0.30 0.53 0.68 0.65 0.68 0.82 0.93 0.92 0.80 0.63 0.50 0.49 0.52 0.53 0.57 0.63 0.66 0.65 0.62 0.56 0.52 0.50 0.43 0.36 0.35 0.38 0.38 0.34 0.33 0.34 0.35 0.36 0.34 0.33", "r²SCAN, half a hole": "0.00 0.00 0.03 0.08 0.12 0.15 0.24 0.43 0.65 0.70 0.67 0.74 0.90 1.01 1.02 0.91 0.70 0.63 0.63 0.61 0.64 0.71 0.76 0.79 0.81 0.74 0.68 0.66 0.58 0.48 0.43 0.43 0.44 0.41 0.39 0.39 0.41 0.42 0.40 0.37 0.36", "LAK, whole hole": "0.00 0.00 0.00 0.02 0.05 0.10 0.17 0.32 0.54 0.64 0.61 0.70 0.85 0.92 0.89 0.76 0.59 0.47 0.48 0.49 0.50 0.54 0.60 0.63 0.62 0.59 0.54 0.51 0.49 0.42 0.36 0.34 0.36 0.37 0.33 0.32 0.34 0.35 0.34 0.33 0.32"}, "peaks_in_eV_(and_Mb)": {"r²SCAN, whole hole": "532.6 (0.68), 534.7 (0.94), 539.6 (0.66), 544.2 (0.38)", "r²SCAN, half a hole": "534.8 (1.03), 539.8 (0.81)", "LAK, whole hole": "534.6 (0.92), 539.6 (0.63), 544.3 (0.37)"}, "edge_eV": {"r²SCAN, whole hole": 531.36, "r²SCAN, half a hole": 531.05, "LAK, whole hole": 531.31}, "mean_energy_eV": {"r²SCAN, whole hole": 538.43, "r²SCAN, half a hole": 538.39, "LAK, whole hole": 538.4}}, "change_from_the_perfect_film_eV": {"edge": {"r²SCAN, whole hole": -0.39, "r²SCAN, half a hole": -0.48, "LAK, whole hole": -0.43}, "mean energy": {"r²SCAN, whole hole": -0.22, "r²SCAN, half a hole": -0.41, "LAK, whole hole": -0.24}}, "run_times": ["r²SCAN ground state, with core levels and field gradients, in VASP, 2 runs (176 to 177 atoms): 698 to 758 s each on 16 vCPUs (AMD EPYC).", "r²SCAN single point with a core hole, and its absorption at that density, in VASP, 2 runs (176 to 177 atoms): 2,440 to 2,890 s each on 16 vCPUs (AMD EPYC).", "r²SCAN single point with half a core hole, and its absorption at that density, in VASP, 2 runs (176 to 177 atoms): 1,940 to 2,513 s each on 16 vCPUs (Intel Xeon).", "LAK single point with a core hole, and its absorption at that density, in VASP, 2 runs (176 to 177 atoms): 2,377 to 2,829 s each on 16 vCPUs (AMD EPYC).", "LAK ground state, with core levels and field gradients, in VASP, 2 runs (176 to 177 atoms): 659 to 1,110 s each on 16 vCPUs (AMD EPYC, Intel Xeon)."]}